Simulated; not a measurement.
{"formula": "SrBiCuOSe2", "space_group": "P2_1/m", "property": "refractive index and optical absorption", "method": {"name": "r²SCAN by independent particles, moved to HSE06's gap, without excitons, local fields, phonons or spin–orbit coupling", "program": "dft", "known_error": "In our tests on 54 crystals with direct gaps over 1.2 eV, it missed the refractive index measured below the gap by 3% on average, while Abbe numbers were about a quarter too high, and absorption near the edge was often only half the measured."}, "notes": ["If p, d or f levels of Bi form a band edge, spin–orbit coupling mixes them, which can shrink the spread between polarisations.", "The onsets share the error of HSE06's gap. In our tests on 56 compounds of Tl, Pb or Bi, HSE06 without spin–orbit coupling missed the measured gap by 0.5 eV on average, and was usually too wide.", "The remaining notes are on the crystal's structure and ground state.", "r²SCAN puts Cu's and Ag's filled d levels too high, so such a compound's gap is typically 0.6 to 1.1 eV too narrow, and can close.", "With spin–orbit coupling a gap in r²SCAN is usually too narrow, so it needn't be nearer the real one than the gap without."], "caution": "Some of these results are doubtful; see the notes after them.", "values": {"refractive_index_at_long_wavelengths": 2.92, "electronic_permittivity": 8.54, "refractive_index_at_589_nm": 3.43, "refractive_index_at_589_nm_by_polarisation": {"at 42° from c": 2.59, "along b": 3.71, "at 18° from a": 3.94}, "birefringence_at_long_wavelengths": 0.754, "birefringence_at_589_nm": 1.352, "abbe_number": null, "onset_of_direct_absorption_at_1_per_μm_eV": 2.0, "onset_above_band_gap_eV": 0.1, "onset_of_direct_absorption_at_10_per_μm_eV": 2.21, "direct_absorption_at_589_nm_per_μm": 8.3, "efficiency_of_an_ideal_solar_cell_0.5_μm_thick_by_direct_absorption_percent": 21.4}, "structure": {"cell": {"a": 7.664, "b": 4.055, "c": 9.259, "beta": 113.89}, "sites": [["Sr", "2e", 0.1496, 0.25, 0.4122], ["Bi", "2e", 0.6108, 0.25, 0.2031], ["Cu", "2e", 0.8705, 0.25, 0.9679], ["O", "2e", 0.8295, 0.25, 0.4267], ["Se", "2e", 0.131, 0.25, 0.8724], ["Se", "2e", 0.5878, 0.25, 0.71]], "relaxed_in": "r²SCAN", "starting_structure": "a calculated one from the Open Quantum Materials Database"}, "ground_state": {"method": "r²SCAN", "program": "dft", "energy_above_hull_meV_per_atom": 3, "magnetic_order": "none"}, "notes_on_the_results": {"notes": ["Every transition is moved up by 0.64 eV, which makes the least direct gap 2.00 eV, as in HSE06. The band gap in HSE06 is 1.90 eV, and without phonons nothing is absorbed between the two.", "The transition across r²SCAN's least direct gap, at Γ, is allowed: its Kane energy 2|p|²/m is 1.31 eV, as a mean over polarisations.", "Some polarisation reaches 1 per μm at 2.00 eV, and at 2.42 eV all of them do, a spread of 0.42 eV. The first polarisation lies along b and the last at 39° from c, 90° apart.", "Up to 9 eV, the mean ε₂, smoothed, has peaks of 8.8 at 2.9 eV, 10 at 3.7 eV, 9.6 at 4.9 eV and 9.9 at 5.6 eV.", "Light of 589 nm lies above the direct gap, so the index there is the real part of a complex one, which we haven't tested and which can change fast with the wavelength. The mean index rises by 0.3296 from 656 to 486 nm, for an Abbe number of 7.4, which doesn't count, since the crystal absorbs at or near those wavelengths.", "Sunlight (AM1.5G) offers 16.9 mA/cm² above the band gap of 1.90 eV, of which a film 500 nm thick on a mirror, with no reflection at its front, absorbs 14.6 by direct transitions. With only the radiative loss of a perfect absorber with that gap, a film's efficiency would be 21.4%.", "Spin–orbit coupling, which is left out, narrows the least direct gap by 0.45 eV, and may move the onsets by as much. The absorption at 589 nm could then be much stronger. A solar cell's efficiency could be far from this one."]}, "run_times": {"this_property": ["HSE06 single point with band energies (12 atoms, 60 k-points, bands at 5 k-points): 44 s on 16 vCPUs (AMD EPYC).", "r²SCAN single point with independent-particle optics, 2 runs (12 atoms, 60 k-points): 30 s (1 k-point for the optics, 28 empty bands) and 17 min (60 empty bands) on 4 vCPUs.", "Together these used 81 vCPU-minutes."]}}